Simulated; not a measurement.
{"formula": "Mg2Pd3O8", "space_group": "C2/m", "property": "elastic stiffness", "method": {"name": "r²SCAN, from the stresses under strains of about 1% with the atoms relaxed, at 0 K", "program": "dft", "known_error": "In our tests of r²SCAN on semiconductors and insulators without moments, the bulk modulus was typically 6% from the measured one (167 crystals), and the shear modulus 4%, mostly too high (57)."}, "notes": ["The constants are the independent ones, in Voigt's notation, with x along a and y in the plane of a and b.", "The first three moduli are a polycrystal's, as Hill's means of Reuss's and Voigt's bounds, and they give the sound speeds and the Debye temperature. The hydrostatic bulk modulus is a single crystal's, in the limit of zero pressure. The minimum conductivity is Cahill's estimate of what vibrations alone would carry in the same solid fully disordered, at high temperature, and isn't the crystal's.", "An elastically stable crystal can still have unstable vibrations.", "The remaining notes are on the crystal's structure and ground state.", "In our tests on compounds of Rh, Ir, Pd, Pt or Au with oxygen or a halogen, the gap in r²SCAN was typically 30 to 50% narrower than HSE06's, which may itself be too wide."], "values": {"bulk_modulus_GPa": 137, "shear_modulus_GPa": 52.4, "young_modulus_GPa": 140, "poisson_ratio": 0.33, "elastically_stable": true, "elastic_constants_GPa": {"C11": 173, "C12": 70.1, "C13": 119, "C22": 276, "C23": 98.5, "C33": 254, "C44": 73.8, "C55": 51.8, "C66": 29.4, "C15": 25.3, "C25": -10.8, "C35": -9.1, "C46": -5.4}, "density_g_per_cm3": 5.6, "hydrostatic_bulk_modulus_GPa": 133, "bulk_modulus_bounds_GPa": [133, 142], "shear_modulus_bounds_GPa": [46.1, 58.8], "universal_anisotropy_index": 1.4, "bulk_over_shear_modulus": 2.62, "young_moduli_along_x_y_z_GPa": [97.8, 229, 153], "linear_compressibilities_along_x_y_z_per_TPa": [4.49, 2.07, 0.98], "longitudinal_sound_speed_km_per_s": 6.08, "transverse_sound_speed_km_per_s": 3.06, "mean_sound_speed_km_per_s": 3.43, "debye_temperature_K": 455, "minimum_lattice_thermal_conductivity_W_per_m_K": 1.3}, "structure": {"cell": {"a": 9.783, "b": 5.93, "c": 5.168, "beta": 101.35}, "sites": [["Mg", "4i", 0.294, 0, 0.9124], ["Pd", "2a", 0, 0, 0], ["Pd", "4h", 0, 0.252, 0.5], ["O", "4i", 0.1061, 0, 0.3696], ["O", "4i", 0.3928, 0, 0.6151], ["O", "8j", 0.122, 0.228, 0.8628]], "relaxed_in": "r²SCAN", "starting_structure": "a calculated one from the Alexandria database"}, "ground_state": {"method": "r²SCAN", "program": "dft", "energy_above_hull_meV_per_atom": 32, "magnetic_order": "none"}, "run_times": {"this_property": ["r²SCAN relaxation in a fixed cell for the elastic constants, 9 runs (13 atoms, 135 k-points): from 8 s (2 steps) to 15 s (4 steps) on 16 vCPUs (AMD EPYC), summing to 1.9 min."]}}